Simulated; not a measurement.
{"step": "CH2CH* → C2H2* + H*", "face": "Ir(211)", "about": "Part of a network of reactions for the thermal atomic layer deposition of Ir on itself. The slab was cut from the crystal at rev-vdW-DF2's lattice (a = 3.859 Å), and is 8.5 Å thick, with its lowest 50% of atoms held. It has (111) terraces three atoms wide, between (100) steps. In rev-vdW-DF2's tests of this slab with Cl, CO and an adatom, a finer k-mesh than the energies' moved an energy of adsorption by up to 0.008 eV (0.4%), a wider cell (where the site was the same) by 0.009 eV (0.5%), and more held layers by 0.02 eV (1.2%), where the percentages are of those energies' mean size.", "method": "Plane-wave PAW DFT in our DFT code. rev-vdW-DF2 made the structures and vibrations, from starts that learned potentials proposed, and r²SCAN+rVV10, optB88-vdW and RPBE are single points on those structures. optB88-vdW is close kin to rev-vdW-DF2, so their agreement shows little, and RPBE has no dispersion, so it binds large fragments too weakly. A star marks what is adsorbed. Each fragment is alone in its cell on a clean face, where a film that grows is crowded and rough. Energies are electronic, with no zero-point energy unless they say so. The slab is Ir72, with its lowest 36 atoms held, in a cell of 1.09 nm² by 25 Å, with a dipole correction. Its k-mesh is 2×2 shifted for structures and 3×3 shifted for energies, which are extrapolated from a Gaussian smearing of 0.2 eV. Each energy had a search for lower electronic states. rev-vdW-DF2's also tested for a magnet, and the other methods have spin only where it found one. Wavenumbers are with the slab held still, so by the reduced mass the stretch of a bond to one of its atoms is too low, by up to about half where that atom is much the lighter. Reactants and products are each at their lowest found, and apart, from runs that aren't among those timed here. Atoms count as bonded within 1.22 times the sum of their covalent radii plus 0.1 Å, and hollows of different stacking aren't told apart.", "search": "The learned potential PET-MAD began 18 scans and 40 guesses with the bonds half made, and refined the lowest, which it also tried at 24 other places. Another learned potential climbed from 32 copies of the lowest tops. DFT tried 4 of the lowest paths, and a lower one may exist. Moves between sites and conformers are taken to be faster than the step. One calculator jumped between all these structures, which is the likely cause of any warning on its trajectory's energy.", "known_errors": ["Against 15 barriers of small molecules on Ru, Rh, Ir and NiAl, derived from measurements (three are those of functionals that match molecular beams, one of them RPBE), the mean absolute error was 0.41 eV (46% of the mean size) in rev-vdW-DF2, 0.50 (55%) in r²SCAN+rVV10, 0.35 (39%) in optB88-vdW and 0.16 (18%) in RPBE. On average rev-vdW-DF2 put the 7 from the gas 0.56 eV (77%) too low, the 5 splittings on the surface 0.29 eV (31%) too low and the 3 recombinations 0.28 eV (22%) too high. In rev-vdW-DF2, 29 differences between them of over 0.2 eV (0.87 on average) were 58% off, and 86% had the right sign. So rev-vdW-DF2 missed our pass mark (0.2 eV and 25%, with differences under 50% off and 85% right in sign). RPBE met it. Trends between faces are barely tested. No measured case had a halogen, a precursor or a large ligand, or was on Mo or a silicide.", "A random 162 steps were searched again on PET-MAD alone, about three times as hard and from another seed. In rev-vdW-DF2 its top was over 0.1 eV lower (about 14% of a typical barrier) in 24, and that much higher in 11. Only 10 of the lower ones were converged saddles that lead to the products, and those were at most 0.5 eV lower.", "As a test of the program alone, VASP made r²SCAN+rVV10 single points on the same structures for 1099 steps of smaller fragments without spin. Its barriers differed from our DFT code's by a mean 0.004 eV (0.6% of their mean size), and by at most 0.03."], "outcome": "The top is a saddle that was converged on DFT's forces, with a negative curvature along its mode. DFT relaxations from its two sides gave the structures before and after it. Those could stop at 0.05 eV/Å, so either may be a shelf and no true minimum.", "top_above_the_reactants_eV": {"rev-vdW-DF2": 0.6, "r²SCAN+rVV10": 0.51, "optB88-vdW": 0.73, "RPBE": 0.84, "range": "0.33 eV, 49% of their mean size (0.22 eV without RPBE)"}, "reaction_energy_eV": {"rev-vdW-DF2": -0.43, "r²SCAN+rVV10": -0.59, "optB88-vdW": -0.27, "RPBE": -0.08, "range": "0.51 eV, 149% of their mean size (0.32 eV without RPBE)", "signs": "agree"}, "rates": {"about": "By transition-state theory, at kT/h over the highest in free energy of the top and the two sides, with no tunnelling, diffusion or count of equivalent paths. Where two fragments meet, a constant is per site, and is to be multiplied by both coverages. The adsorbate's atoms vibrate harmonically on a rigid slab, with imaginary modes and those under 50 cm⁻¹ raised to that, which understates the entropy of what is loosely bound.", "°C": [200, 300, 400], "forward": {"rev-vdW-DF2_zero_point_change_to_the_top_eV": -0.14, "rev-vdW-DF2_prefactor_over_the_top_at_300_°C_per_s": "3.4e+12", "log10_rate_constant_per_s": {"rev-vdW-DF2": [7.6, 8.5, 9.1], "r²SCAN+rVV10": [8.5, 9.3, 9.8], "optB88-vdW": [6.3, 7.4, 8.2], "RPBE": [5.1, 6.4, 7.4], "range": [3.4, 2.9, 2.4], "range_without_RPBE": [2.2, 1.9, 1.6]}}, "backward": {"rev-vdW-DF2_zero_point_change_to_the_top_eV": -0.01, "rev-vdW-DF2_prefactor_over_the_top_at_300_°C_per_s": "1.2e+13", "log10_rate_constant_per_s": {"rev-vdW-DF2": [2.2, 4.2, 5.5], "r²SCAN+rVV10": [1.5, 3.5, 5.0], "optB88-vdW": [2.5, 4.4, 5.8], "RPBE": [3.4, 5.2, 6.4], "range": [1.9, 1.7, 1.4], "range_without_RPBE": [1.0, 0.9, 0.8]}}}, "in_rev-vdW-DF2": {"apart": {"CH2CH*": "C to 2 Ir; C to 1 Ir", "C2H2*": "C to 2 Ir (×2)", "H*": "H to 2 Ir"}, "along_the_path": {"before": {"eV_against_the_top_on_the_structures_mesh": -0.13, "parting_C3–H4_Å": 1.16, "bonded": "C to 2 Ir (×2); H to 1 Ir"}, "top": {"eV_against_the_top_on_the_structures_mesh": 0.0, "parting_C3–H4_Å": 1.47, "bonded": "C to 2 Ir (×2); H to 1 Ir"}, "after": {"eV_against_the_top_on_the_structures_mesh": -0.83, "parting_C3–H4_Å": 2.78, "bonded": "C to 2 Ir (×2); H to 2 Ir"}}, "at_the_top": {"bonds_to_the_slab_Å": {"C1–Ir(s)": [2.04, 2.14], "C3–Ir(s)": [2.12, 2.17], "H4–Ir(s)": [1.68]}, "own_bonds_Å": {"C1–H2": 1.1, "C1–C3": 1.43, "C3–H5": 1.1}, "bader_charge_e": -0.28, "bader_charges_e": {"C1": -0.21, "H2": 0.07, "C3": -0.25, "H4": 0.03, "H5": 0.07}, "work_function_eV": {"clean": 5.53, "with_it": 5.11}, "d_band_centre_of_the_bonded_atoms_when_clean_eV": -2.01, "largest_move_of_a_slab_atom_Å": 0.23, "wavenumbers_cm-1": "769i 248 317 338 466 520 632 809 920 1065 1169 1185 1835 2999 3024", "structure_Å": "C1 0.00 0.00 0.84; H2 -0.23 0.79 1.57; C3 0.26 -1.32 1.33; H4 1.60 -1.87 1.09; H5 0.15 -1.50 2.40; Ir(s) 0.10 0.53 -1.12; Ir(s) -1.50 -1.30 0.05; Ir(s) 0.80 -2.96 0.09"}}, "run_times": ["a search for a fragment's poses with the learned potential PET-MAD (77 atoms): 294 s on 16 vCPUs (Intel Xeon).", "a search for a step's saddles with the learned potential PET-MAD (77 atoms): 741 s on 16 vCPUs (Intel Xeon).", "rev-vdW-DF2 search for a saddle and its ends in our DFT code, with the learned potential PET-MAD choosing the steps, 2 runs (77 atoms): 447 to 849 s each on 16 vCPUs (AMD EPYC).", "rev-vdW-DF2 relaxation of a slab in our DFT code (72 atoms): 37 s on 16 vCPUs (AMD EPYC).", "rev-vdW-DF2 single point on a slab in our DFT code, with a search for lower electronic states, 3 runs (72 to 77 atoms): 23 to 356 s each on 16 vCPUs (AMD EPYC).", "r²SCAN+rVV10 single point on a slab in our DFT code, with a search for lower electronic states, 2 runs (72 to 77 atoms): 120 to 312 s each on 16 vCPUs (AMD EPYC, Intel Xeon).", "optB88-vdW single point on a slab in our DFT code, with a search for lower electronic states, 2 runs (72 to 77 atoms): 48 to 49 s each on 16 vCPUs (AMD EPYC).", "RPBE single point on a slab in our DFT code, with a search for lower electronic states, 2 runs (72 to 77 atoms): 37 to 60 s each on 16 vCPUs (AMD EPYC, Intel Xeon).", "searches for saddles and their ends with a learned potential, and not DFT (77 atoms): 21 s on one shared H100.", "rev-vdW-DF2 force constants of an adsorbate by finite differences in our DFT code (77 atoms): 478 s on 16 vCPUs (AMD EPYC)."]}